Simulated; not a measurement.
{"step": "Ir(cod)(Cp)* → Ir(cyclo[CCH2CH2CHCHCH2CH2CH])(Cp)* + H*", "covered_by": "(Cp)*, 3 in the cell, or 1.6 a nm²", "abbreviations": {"cod": "1,5-cyclooctadiene, C8H12", "Cp": "cyclopentadienyl, C5H5"}, "face": "Ir(211)", "about": "Part of a network of reactions for the thermal atomic layer deposition of Ir on itself. The slab was cut from the crystal at rev-vdW-DF2's lattice (a = 3.859 Å), and is 8.5 Å thick, with its lowest 50% of atoms held. It has (111) terraces three atoms wide, between (100) steps. In rev-vdW-DF2's tests of this slab with Cl, CO and an adatom, a finer k-mesh than the energies' moved an energy of adsorption by up to 0.008 eV (0.4%), a wider cell (where the site was the same) by 0.009 eV (0.5%), and more held layers by 0.02 eV (1.2%), where the percentages are of those energies' mean size.", "method": "Plane-wave PAW DFT in our DFT code. rev-vdW-DF2 made the structures and vibrations, from starts that learned potentials proposed, and r²SCAN+rVV10, optB88-vdW and RPBE are single points on those structures. optB88-vdW is close kin to rev-vdW-DF2, so their agreement shows little. RPBE has no dispersion, so it binds large fragments too weakly, to the slab and to each other. A star marks what is adsorbed. Energies are electronic, with no zero-point energy unless they say so. PET-MAD ran with D3 dispersion. The slab is Ir120, with its lowest 60 atoms held, in a cell of 1.82 nm² by 27.5 Å, with a dipole correction. Its k-mesh is 2×2 shifted for structures and 2×2 shifted for energies, which are extrapolated from a Gaussian smearing of 0.2 eV. Each energy had a search for lower electronic states. rev-vdW-DF2's also tested for a magnet, and the other methods have spin only where it found one. In a bond or a structure the slab's atoms are marked (s) and the layer's (l), and z is from the slab's highest atom under the layer alone. Atoms count as bonded within 1.22 times the sum of their covalent radii plus 0.1 Å, and hollows of different stacking aren't told apart. Wavenumbers are with the slab held still, so by the reduced mass the stretch of a bond to one of its atoms is too low, by up to about half where that atom is much the lighter. The layer is held still too, so the stretch of a heavy atom's bond to one of its light atoms can be several times too low. The layer's copies are spectators, and whatever the equation names is added to them. Every structure has that same count, which stay whole on the slab but are arranged anew, and its energy is taken against the layer alone, as its own search arranged it, which needn't be the lowest way. What is added can squeeze the spectators into the rest of a small cell, which can cost more than on a wide face at this coverage. Only a metal atom that is added, bare or in a complex, may bond to spectators, and not if one of its ligands is their like. Any other bond to one counts as another species, and so as another step. Whether such a layer would form, or last at a process's temperature, isn't tested here. Each reactant and product is at its lowest found, in a cell of its own with the whole layer. But Ir(cod)(Cp)* was sought by landing the free molecule, so a lower form may lie behind a barrier. A path may pass through such a form, and the values still count from the given one.", "the_layer_alone_in_rev-vdW-DF2": {"copies_by_their_bonds": {"C to 1 Ir (×5)": 3}}, "search": "The learned potential PET-MAD began 18 scans and 40 guesses with the bonds half made, tried tops in 64 further arrangements of the spectators, and refined the lowest. A further search put DFT's top on the clean face among the spectators. Another search began from a low pose of Ir(cod)(Cp)* that DFT had relaxed. DFT tried only the lowest few paths, and a lower one may exist. Moves between sites, of the spectators too, are taken to be faster than the step.", "known_errors": ["Against 15 barriers of small molecules on Ru, Rh, Ir and NiAl, derived from measurements (three are those of functionals that match molecular beams, one of them RPBE), the mean absolute error was 0.41 eV (46% of the mean size) in rev-vdW-DF2, 0.50 (55%) in r²SCAN+rVV10, 0.35 (39%) in optB88-vdW and 0.16 (18%) in RPBE. On average rev-vdW-DF2 put the 7 from the gas 0.56 eV (77%) too low, the 5 splittings on the surface 0.29 eV (31%) too low and the 3 recombinations 0.28 eV (22%) too high. In rev-vdW-DF2, 29 differences between them of over 0.2 eV (0.87 on average) were 58% off, and 86% had the right sign. So rev-vdW-DF2 missed our pass mark (0.2 eV and 25%, with differences under 50% off and 85% right in sign). RPBE met it. Trends between faces are barely tested. No measured case had a halogen, a precursor or a large ligand, or was on Mo or a silicide.", "In all 26 whole reactions that were checked against tabulated enthalpies (of metal halides, carbonyls and RuO₄), all four methods put the way from the gaseous precursor to the film too far uphill, by a mean 1.6 to 1.9 eV a molecule (47% to 57% of the mean size). Their spread doesn't show this error, and how it's shared among the steps is unknown.", "That check is of clean faces. Among spectators only two values were checked, water's binding among O on Ru and CO's barrier to burning among O on Rh (with 0.44 of a layer, against the measured 0.5), and the mean absolute error was 0.18 eV (20% of the mean size) in rev-vdW-DF2, 0.33 (37%) in r²SCAN+rVV10, 0.18 (21%) in optB88-vdW and 0.27 (30%) in RPBE. These are too few for a pass.", "A lower arrangement may exist. A fragment that is no step's reactant has seldom had such a start.", "Of 161 random states and tops on covered faces, a search twice as long from another seed found one lower by over 0.1 eV for 29 (18%), by 1.12 eV at most, and only a higher one for 25. It found one for 1 of the 2 that had none.", "In 14 random cases with no spin in the narrower cells, VASP's r²SCAN+rVV10 gave the saddles' heights over their two ends within 0.008 eV of this program's on average (1.0% of their mean size), and 0.04 eV at worst."], "outcome": "The top is a saddle that was converged on DFT's forces, with a negative curvature along its mode. DFT relaxations from its two sides gave the structures before and after it. Those could stop at 0.05 eV/Å, so either may be a shelf and no true minimum.", "top_above_the_reactants_eV": {"clean": {"rev-vdW-DF2": 0.23, "r²SCAN+rVV10": 0.24, "optB88-vdW": 0.28, "RPBE": -0.07}}, "top_above_the_free_molecule_eV": {"clean": {"rev-vdW-DF2": -4.01, "r²SCAN+rVV10": -4.7, "optB88-vdW": -3.77, "RPBE": -0.93}}, "rates": {"about": "By transition-state theory, at kT/h over the highest in free energy of the top and the two sides, with no tunnelling, diffusion or count of equivalent paths. Where two fragments meet, a constant is per site, and is to be multiplied by both coverages. The adsorbate's atoms vibrate harmonically on a rigid slab, with imaginary modes and those under 50 cm⁻¹ raised to that, which understates the entropy of what is loosely bound. They leave out the layer's own vibrations and the entropy of its arrangements. The products apart have no energy here, so no rise to them is counted.", "°C": [200, 300, 400], "from_the_gas": {"about": "Of an ideal gas that is trapped at every collision, and then either leaves or takes this step, on 15 sites a nm². It assumes a free way to where the path begins, which may be a ready hole in the layer, so the real chance may be orders of magnitude lower.", "collisions_per_site_and_s_at_10_Pa": [4200.0, 3800.0, 3500.0], "log10_chance_per_collision_if_the_way_in_is_free": {"rev-vdW-DF2": [0.0, 0.0, 0.0], "r²SCAN+rVV10": [0.0, 0.0, 0.0], "optB88-vdW": [0.0, 0.0, 0.0], "RPBE": [-16.4, -14.7, -13.4], "range": [16.4, 14.7, 13.4], "range_without_RPBE": [0.0, 0.0, 0.0]}}}, "in_rev-vdW-DF2": {"apart": {"Ir(cod)(Cp)*": "Ir to 3 Ir; C to 1 Ir (×4)", "H*": "H to 2 Ir"}, "along_the_path": {"before": {"eV_against_the_top_on_the_structures_mesh": -0.05, "parting_C2–H3_Å": 1.23, "bonded": "Ir to 3 Ir; C to 2 Ir; H to 1 Ir; C to 1 Ir (×2)"}, "top": {"eV_against_the_top_on_the_structures_mesh": 0.0, "parting_C2–H3_Å": 1.48, "bonded": "Ir to 3 Ir; C to 2 Ir; H to 1 Ir; C to 1 Ir (×2)"}, "after": {"eV_against_the_top_on_the_structures_mesh": -0.5, "parting_C2–H3_Å": 2.79, "bonded": "Ir to 3 Ir; C to 2 Ir; H to 2 Ir; C to 1 Ir (×2)"}}, "at_the_top": {"bonds_to_the_slab_Å": {"Ir1–Ir(s)": [2.6, 2.61, 2.93], "C2–Ir(s)": [2.1, 2.29], "H3–Ir(s)": [1.68], "C24–Ir(s)": [2.18], "C26–Ir(s)": [2.17]}, "own_bonds_Å": {"Ir1–C4": 2.21, "C2–C4": 1.48, "C4–C6": 1.53, "C6–C9": 1.54, "Ir1–C12": 2.15, "C9–C12": 1.53, "Ir1–C14": 2.19, "C12–C14": 1.43, "C14–C16": 1.51, "C2–C19": 1.52, "C16–C19": 1.54, "Ir1–C22": 2.21, "C22–C24": 1.52, "C24–C26": 1.52, "Ir1–C28": 2.32, "C26–C28": 1.47, "Ir1–C30": 2.17, "C22–C30": 1.46, "C28–C30": 1.42}, "bader_charge_e": -0.21, "bader_charges_e": {"Ir1": 0.38, "C2": -0.19, "C4": -0.09, "C6": 0.05, "C9": 0.05, "C12": -0.08, "C14": -0.08, "C16": 0.03, "C19": 0.04, "C22": -0.09, "C24": -0.09, "C26": -0.1, "C28": -0.09, "C30": -0.11}, "work_function_eV": {"the_layer_alone": 4.24, "with_it": 3.74}, "wavenumbers_cm-1": "611i 53 84 95 111 142 144 163 174 194 224 235 250 289 303 316 339 340 383 423 447 492 567 576 583 593 624 655 689 741 761 777 796 808 815 846 860 868 874 885 894 902 931 946 966 974 976 993 1008 1017 1045 1047 1053 1081 1125 1157 1173 1183 1196 1199 1214 1227 1263 1268 1284 1300 1315 1317 1333 1338 1380 1394 1414 1425 1430 1453 1860 2853 2855 2862 2884 2891 2908 2926 2942 2945 2969 2973 2986 3002 3097 3110 3120", "to_the_nearest_spectators_Å": ["H23–H(l) 2.08", "H27–C(l) 2.53", "H21–H(l) 2.70"]}}, "notes": ["The two faces' tops are bound in unlike ways, so their difference includes a change of path.", "Where a top lies below the reactants or the products, the barrier is only the rise to the higher of those."], "doubts": ["The barrier to getting through the layer from the gas has no estimate here, and may be what limits this step.", "Some of these results are doubtful; see the notes after them."], "notes_on_the_results": {"doubts": ["Ir(cod)(Cp)* has a ring that lies on the surface, and holds its Ir by only one carbon, so it's well on the way to splitting.", "Ir(cod)(Cp)* on the clean face has a ring that lies on the slab, and holds its Ir by only one carbon, so it's well on the way to splitting."]}, "run_times": ["a search for a fragment's layers with the learned potential PET-MAD (220 atoms): 7,544 s on 16 vCPUs (AMD EPYC).", "anneals by molecular dynamics, and relaxations with a learned potential, and not DFT (150 atoms): 92 s on one shared H100.", "relaxations with a learned potential, and not DFT (150 atoms): 2 s on one shared H100.", "rev-vdW-DF2 relaxation of a slab in our DFT code, 4 runs (150 atoms): 554 to 1,380 s each on 16 vCPUs (AMD EPYC).", "rev-vdW-DF2 single point on a slab in our DFT code, with a search for lower electronic states, 3 runs (150 to 181 atoms): 99 to 564 s each on 16 vCPUs (AMD EPYC).", "a search for a fragment's poses with the learned potential PET-MAD (151 atoms): 768 s on 16 vCPUs (AMD EPYC).", "a search for a step's saddles with the learned potential PET-MAD, 4 runs (151 to 181 atoms): 1,535 to 5,753 s each on 16 vCPUs (AMD EPYC, Intel Xeon).", "a search for a fragment's poses among spectators with the learned potential PET-MAD (181 atoms): 649 s on 16 vCPUs (AMD EPYC).", "rev-vdW-DF2 search for a saddle and its ends in our DFT code, with the learned potential PET-MAD choosing the steps, 2 runs (181 atoms): 3,462 to 5,616 s each on 16 vCPUs (AMD EPYC, Intel Xeon).", "r²SCAN+rVV10 single point on a slab in our DFT code, with a search for lower electronic states, 2 runs (150 to 181 atoms): 309 to 422 s each on 16 vCPUs (AMD EPYC, Intel Xeon).", "optB88-vdW single point on a slab in our DFT code, with a search for lower electronic states, 2 runs (150 to 181 atoms): 197 to 294 s each on 16 vCPUs (AMD EPYC, Intel Xeon).", "RPBE single point on a slab in our DFT code, with a search for lower electronic states, 2 runs (150 to 181 atoms): 91 to 123 s each on 16 vCPUs (AMD EPYC).", "rev-vdW-DF2 force constants of an adsorbate by finite differences in our DFT code, 6 runs (181 atoms): 1,699 to 2,447 s each on 16 vCPUs (AMD EPYC, Intel Xeon)."]}